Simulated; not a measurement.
{"formula": "Rb3TaS4", "space_group": "Pnma", "property": "infrared spectrum", "method": {"name": "r²SCAN+rVV10, from the harmonic vibrations at Γ and the Born charges, with the response to a field in r²SCAN", "program": "dft", "known_error": "In our tests of r²SCAN on 200 measured infrared and Raman lines of 41 crystals, half of the frequencies were within 1.6% and nine in ten within 7%, soft ones worst, but no intensity was compared with a measurement."}, "notes": ["By symmetry, the optical modes are 14Ag + 10B1g + 14B2g + 10B3g, seen in Raman spectra alone; 13B1u + 9B2u + 13B3u, seen in infrared spectra alone; and 10Au, seen in neither.", "Only a few kinds of bond are examined in naming a mode's motion, so it may also stretch others.", "The lines are at their harmonic, transverse frequencies. Stability away from Γ wasn't calculated. Intensities are areas, averaged over directions and for a mole of the formula as it's written. A relative one has the largest as 100, and is null where symmetry forbids the line. Brackets give the direction of the field that is absorbed. Only the main shares of the kinetic energy are given.", "The values leave out spin–orbit coupling.", "The remaining notes are on the crystal's structure and ground state.", "The gap in r²SCAN+rVV10 is typically 20 to 30% too narrow, by our tests."], "values": {"infrared_active_lines": 35, "strongest_line_cm-1": 417, "its_intensity_km_per_mol": 398, "total_intensity_km_per_mol": 1426, "highest_polar_longitudinal_frequency_cm-1": 450, "lines": [{"frequency_cm-1": 24, "symmetry": "B3g", "relative_intensity": null, "raman_active": true, "kinetic_energy": "Rb 72%"}, {"frequency_cm-1": 29, "symmetry": "B1g", "relative_intensity": null, "raman_active": true, "kinetic_energy": "Rb 71%, S 22%"}, {"frequency_cm-1": 37, "symmetry": "Au", "relative_intensity": null, "raman_active": false, "kinetic_energy": "Rb 83%"}, {"frequency_cm-1": 38, "symmetry": "B1u (∥ c)", "relative_intensity": 0, "raman_active": false, "kinetic_energy": "Rb 41%, Ta 38%, S 21%", "motion": "shifts TaS₄ groups"}, {"frequency_cm-1": 39, "symmetry": "B2u (∥ b)", "relative_intensity": 7, "raman_active": false, "kinetic_energy": "Rb 75%"}, {"frequency_cm-1": 43, "symmetry": "B2g", "relative_intensity": null, "raman_active": true, "kinetic_energy": "Ta 42%, Rb 35%, S 23%", "motion": "shifts TaS₄ groups"}, {"frequency_cm-1": 44, "symmetry": "Au", "relative_intensity": null, "raman_active": false, "kinetic_energy": "S 40%, Rb 31%, Ta 29%"}, {"frequency_cm-1": 47, "symmetry": "Ag", "relative_intensity": null, "raman_active": true, "kinetic_energy": "Rb 54%, Ta 32%"}, {"frequency_cm-1": 49, "symmetry": "Ag", "relative_intensity": null, "raman_active": true, "kinetic_energy": "Ta 44%, Rb 31%, S 25%", "motion": "shifts TaS₄ groups"}, {"frequency_cm-1": 51, "symmetry": "B3g", "relative_intensity": null, "raman_active": true, "kinetic_energy": "Rb 54%, Ta 27%, S 20%"}, {"frequency_cm-1": 52, "symmetry": "Au", "relative_intensity": null, "raman_active": false, "kinetic_energy": "Rb 67%, S 22%"}, {"frequency_cm-1": 55, "symmetry": "B2g", "relative_intensity": null, "raman_active": true, "kinetic_energy": "Rb 61%, Ta 25%"}, {"frequency_cm-1": 57, "symmetry": "B2u (∥ b)", "relative_intensity": 0, "raman_active": false, "kinetic_energy": "Rb 72%, S 28%"}, {"frequency_cm-1": 57, "symmetry": "B3u (∥ a)", "relative_intensity": 0, "raman_active": false, "kinetic_energy": "Rb 90%"}, {"frequency_cm-1": 57, "symmetry": "B1g", "relative_intensity": null, "raman_active": true, "kinetic_energy": "Rb 54%, S 30%, Ta 15%"}, {"frequency_cm-1": 59, "symmetry": "Ag", "relative_intensity": null, "raman_active": true, "kinetic_energy": "Rb 77%, S 19%"}, {"frequency_cm-1": 59, "symmetry": "B3u (∥ a)", "relative_intensity": 0, "raman_active": false, "kinetic_energy": "Rb 42%, Ta 39%, S 19%", "motion": "shifts TaS₄ groups"}, {"frequency_cm-1": 60, "symmetry": "B1u (∥ c)", "relative_intensity": 0, "raman_active": false, "kinetic_energy": "Rb 79%, S 16%"}, {"frequency_cm-1": 64, "symmetry": "Ag", "relative_intensity": null, "raman_active": true, "kinetic_energy": "Rb 90%"}, {"frequency_cm-1": 64, "symmetry": "B3g", "relative_intensity": null, "raman_active": true, "kinetic_energy": "S 47%, Rb 45%"}, {"frequency_cm-1": 67, "symmetry": "B3u (∥ a)", "relative_intensity": 2, "raman_active": false, "kinetic_energy": "Rb 90%"}, {"frequency_cm-1": 68, "symmetry": "B1g", "relative_intensity": null, "raman_active": true, "kinetic_energy": "Rb 57%, S 22%, Ta 21%"}, {"frequency_cm-1": 68, "symmetry": "B2u (∥ b)", "relative_intensity": 1, "raman_active": false, "kinetic_energy": "Rb 85%"}, {"frequency_cm-1": 69, "symmetry": "B2g", "relative_intensity": null, "raman_active": true, "kinetic_energy": "Rb 67%, S 20%"}, {"frequency_cm-1": 69, "symmetry": "Au", "relative_intensity": null, "raman_active": false, "kinetic_energy": "Rb 88%"}, {"frequency_cm-1": 72, "symmetry": "B1g", "relative_intensity": null, "raman_active": true, "kinetic_energy": "Rb 76%, S 16%"}, {"frequency_cm-1": 73, "symmetry": "Ag", "relative_intensity": null, "raman_active": true, "kinetic_energy": "Rb 86%"}, {"frequency_cm-1": 75, "symmetry": "B1g", "relative_intensity": null, "raman_active": true, "kinetic_energy": "Rb 88%"}, {"frequency_cm-1": 76, "symmetry": "B1u (∥ c)", "relative_intensity": 1, "raman_active": false, "kinetic_energy": "Rb 92%"}, {"frequency_cm-1": 76, "symmetry": "B3g", "relative_intensity": null, "raman_active": true, "kinetic_energy": "Rb 98%"}, {"frequency_cm-1": 78, "symmetry": "B2g", "relative_intensity": null, "raman_active": true, "kinetic_energy": "Rb 97%"}, {"frequency_cm-1": 80, "symmetry": "B2u (∥ b)", "relative_intensity": 4, "raman_active": false, "kinetic_energy": "Rb 53%, S 42%"}, {"frequency_cm-1": 80, "symmetry": "B2g", "relative_intensity": null, "raman_active": true, "kinetic_energy": "Rb 81%"}, {"frequency_cm-1": 84, "symmetry": "B3u (∥ a)", "relative_intensity": 2, "raman_active": false, "kinetic_energy": "Rb 54%, S 24%, Ta 22%"}, {"frequency_cm-1": 85, "symmetry": "Au", "relative_intensity": null, "raman_active": false, "kinetic_energy": "Rb 66%, S 33%"}, {"frequency_cm-1": 86, "symmetry": "B1u (∥ c)", "relative_intensity": 0, "raman_active": false, "kinetic_energy": "Rb 62%, S 24%"}, {"frequency_cm-1": 89, "symmetry": "B2g", "relative_intensity": null, "raman_active": true, "kinetic_energy": "Rb 58%, Ta 29%"}, {"frequency_cm-1": 89, "symmetry": "B1u (∥ c)", "relative_intensity": 17, "raman_active": false, "kinetic_energy": "Rb 64%, Ta 19%, S 17%"}, {"frequency_cm-1": 90, "symmetry": "B3g", "relative_intensity": null, "raman_active": true, "kinetic_energy": "Rb 87%"}, {"frequency_cm-1": 92, "symmetry": "Ag", "relative_intensity": null, "raman_active": true, "kinetic_energy": "Rb 55%, Ta 29%, S 16%"}, {"frequency_cm-1": 93, "symmetry": "B3u (∥ a)", "relative_intensity": 12, "raman_active": false, "kinetic_energy": "Rb 61%, Ta 28%"}, {"frequency_cm-1": 96, "symmetry": "Au", "relative_intensity": null, "raman_active": false, "kinetic_energy": "S 69%, Rb 26%", "motion": "turns TaS₄ groups"}, {"frequency_cm-1": 96, "symmetry": "B2g", "relative_intensity": null, "raman_active": true, "kinetic_energy": "Rb 70%, S 19%"}, {"frequency_cm-1": 99, "symmetry": "B3u (∥ a)", "relative_intensity": 2, "raman_active": false, "kinetic_energy": "Rb 87%"}, {"frequency_cm-1": 100, "symmetry": "B1u (∥ c)", "relative_intensity": 0, "raman_active": false, "kinetic_energy": "Rb 78%"}, {"frequency_cm-1": 101, "symmetry": "Ag", "relative_intensity": null, "raman_active": true, "kinetic_energy": "Rb 79%"}, {"frequency_cm-1": 101, "symmetry": "B3g", "relative_intensity": null, "raman_active": true, "kinetic_energy": "S 53%, Rb 38%"}, {"frequency_cm-1": 103, "symmetry": "B1g", "relative_intensity": null, "raman_active": true, "kinetic_energy": "S 54%, Rb 36%"}, {"frequency_cm-1": 106, "symmetry": "B3g", "relative_intensity": null, "raman_active": true, "kinetic_energy": "S 98%", "motion": "turns TaS₄ groups"}, {"frequency_cm-1": 107, "symmetry": "B2u (∥ b)", "relative_intensity": 0, "raman_active": false, "kinetic_energy": "S 74%, Rb 26%", "motion": "turns TaS₄ groups"}, {"frequency_cm-1": 112, "symmetry": "B2u (∥ b)", "relative_intensity": 7, "raman_active": false, "kinetic_energy": "S 42%, Rb 41%, Ta 17%"}, {"frequency_cm-1": 113, "symmetry": "B3u (∥ a)", "relative_intensity": 1, "raman_active": false, "kinetic_energy": "S 71%, Rb 23%", "motion": "turns TaS₄ groups"}, {"frequency_cm-1": 113, "symmetry": "B1g", "relative_intensity": null, "raman_active": true, "kinetic_energy": "S 84%", "motion": "turns TaS₄ groups"}, {"frequency_cm-1": 114, "symmetry": "B2g", "relative_intensity": null, "raman_active": true, "kinetic_energy": "S 73%, Rb 26%", "motion": "turns TaS₄ groups"}, {"frequency_cm-1": 115, "symmetry": "Ag", "relative_intensity": null, "raman_active": true, "kinetic_energy": "S 77%, Rb 21%", "motion": "turns TaS₄ groups"}, {"frequency_cm-1": 116, "symmetry": "B1u (∥ c)", "relative_intensity": 1, "raman_active": false, "kinetic_energy": "S 57%, Rb 35%"}, {"frequency_cm-1": 124, "symmetry": "Au", "relative_intensity": null, "raman_active": false, "kinetic_energy": "S 54%, Rb 36%"}, {"frequency_cm-1": 159, "symmetry": "B1u (∥ c)", "relative_intensity": 1, "raman_active": false, "kinetic_energy": "S 86%", "motion": "bends TaS₄ groups"}, {"frequency_cm-1": 161, "symmetry": "B2g", "relative_intensity": null, "raman_active": true, "kinetic_energy": "S 86%", "motion": "bends TaS₄ groups"}, {"frequency_cm-1": 162, "symmetry": "Ag", "relative_intensity": null, "raman_active": true, "kinetic_energy": "S 85%", "motion": "bends TaS₄ groups"}, {"frequency_cm-1": 167, "symmetry": "B3u (∥ a)", "relative_intensity": 1, "raman_active": false, "kinetic_energy": "S 87%", "motion": "bends TaS₄ groups"}, {"frequency_cm-1": 171, "symmetry": "Au", "relative_intensity": null, "raman_active": false, "kinetic_energy": "S 94%", "motion": "bends TaS₄ groups"}, {"frequency_cm-1": 171, "symmetry": "B2u (∥ b)", "relative_intensity": 3, "raman_active": false, "kinetic_energy": "S 92%", "motion": "bends TaS₄ groups"}, {"frequency_cm-1": 174, "symmetry": "B3u (∥ a)", "relative_intensity": 2, "raman_active": false, "kinetic_energy": "S 90%", "motion": "bends TaS₄ groups"}, {"frequency_cm-1": 175, "symmetry": "Ag", "relative_intensity": null, "raman_active": true, "kinetic_energy": "S 88%", "motion": "bends TaS₄ groups"}, {"frequency_cm-1": 177, "symmetry": "B1u (∥ c)", "relative_intensity": 4, "raman_active": false, "kinetic_energy": "S 86%", "motion": "bends TaS₄ groups"}, {"frequency_cm-1": 177, "symmetry": "B1g", "relative_intensity": null, "raman_active": true, "kinetic_energy": "S 95%", "motion": "bends TaS₄ groups"}, {"frequency_cm-1": 178, "symmetry": "B2g", "relative_intensity": null, "raman_active": true, "kinetic_energy": "S 88%", "motion": "bends TaS₄ groups"}, {"frequency_cm-1": 181, "symmetry": "Au", "relative_intensity": null, "raman_active": false, "kinetic_energy": "S 92%", "motion": "bends TaS₄ groups"}, {"frequency_cm-1": 181, "symmetry": "B3g", "relative_intensity": null, "raman_active": true, "kinetic_energy": "S 93%", "motion": "bends TaS₄ groups"}, {"frequency_cm-1": 181, "symmetry": "Ag", "relative_intensity": null, "raman_active": true, "kinetic_energy": "S 92%", "motion": "bends TaS₄ groups"}, {"frequency_cm-1": 181, "symmetry": "B3u (∥ a)", "relative_intensity": 7, "raman_active": false, "kinetic_energy": "S 90%", "motion": "bends TaS₄ groups"}, {"frequency_cm-1": 185, "symmetry": "B3g", "relative_intensity": null, "raman_active": true, "kinetic_energy": "S 88%", "motion": "bends TaS₄ groups"}, {"frequency_cm-1": 185, "symmetry": "B1g", "relative_intensity": null, "raman_active": true, "kinetic_energy": "S 89%", "motion": "bends TaS₄ groups"}, {"frequency_cm-1": 188, "symmetry": "B2g", "relative_intensity": null, "raman_active": true, "kinetic_energy": "S 92%", "motion": "bends TaS₄ groups"}, {"frequency_cm-1": 188, "symmetry": "B1u (∥ c)", "relative_intensity": 0, "raman_active": false, "kinetic_energy": "S 95%", "motion": "bends TaS₄ groups"}, {"frequency_cm-1": 188, "symmetry": "B2u (∥ b)", "relative_intensity": 5, "raman_active": false, "kinetic_energy": "S 92%", "motion": "bends TaS₄ groups"}, {"frequency_cm-1": 415, "symmetry": "B3u (∥ a)", "relative_intensity": 65, "raman_active": false, "kinetic_energy": "S 80%, Ta 20%", "motion": "stretches Ta–S antisymmetrically"}, {"frequency_cm-1": 415, "symmetry": "Ag", "relative_intensity": null, "raman_active": true, "kinetic_energy": "S 80%, Ta 20%", "motion": "stretches Ta–S antisymmetrically"}, {"frequency_cm-1": 416, "symmetry": "B1u (∥ c)", "relative_intensity": 61, "raman_active": false, "kinetic_energy": "S 80%, Ta 20%", "motion": "stretches Ta–S antisymmetrically"}, {"frequency_cm-1": 417, "symmetry": "B2u (∥ b)", "relative_intensity": 100, "raman_active": false, "kinetic_energy": "S 79%, Ta 21%", "motion": "stretches Ta–S antisymmetrically"}, {"frequency_cm-1": 418, "symmetry": "Au", "relative_intensity": null, "raman_active": false, "kinetic_energy": "S 79%, Ta 21%", "motion": "stretches Ta–S antisymmetrically"}, {"frequency_cm-1": 420, "symmetry": "B2g", "relative_intensity": null, "raman_active": true, "kinetic_energy": "S 81%, Ta 19%", "motion": "stretches Ta–S antisymmetrically"}, {"frequency_cm-1": 421, "symmetry": "Ag", "relative_intensity": null, "raman_active": true, "kinetic_energy": "S 80%, Ta 20%", "motion": "stretches Ta–S antisymmetrically"}, {"frequency_cm-1": 424, "symmetry": "B1u (∥ c)", "relative_intensity": 26, "raman_active": false, "kinetic_energy": "S 81%, Ta 19%", "motion": "stretches Ta–S antisymmetrically"}, {"frequency_cm-1": 431, "symmetry": "B3g", "relative_intensity": null, "raman_active": true, "kinetic_energy": "S 80%, Ta 20%", "motion": "stretches Ta–S antisymmetrically"}, {"frequency_cm-1": 432, "symmetry": "B3u (∥ a)", "relative_intensity": 18, "raman_active": false, "kinetic_energy": "S 81%, Ta 19%", "motion": "stretches Ta–S antisymmetrically"}, {"frequency_cm-1": 436, "symmetry": "B2g", "relative_intensity": null, "raman_active": true, "kinetic_energy": "S 81%, Ta 19%", "motion": "stretches Ta–S antisymmetrically"}, {"frequency_cm-1": 438, "symmetry": "B1g", "relative_intensity": null, "raman_active": true, "kinetic_energy": "S 80%, Ta 20%", "motion": "stretches Ta–S antisymmetrically"}, {"frequency_cm-1": 445, "symmetry": "B3u (∥ a)", "relative_intensity": 0, "raman_active": false, "kinetic_energy": "S 100%", "motion": "stretches Ta–S symmetrically"}, {"frequency_cm-1": 446, "symmetry": "B1u (∥ c)", "relative_intensity": 3, "raman_active": false, "kinetic_energy": "S 99%", "motion": "stretches Ta–S symmetrically"}, {"frequency_cm-1": 446, "symmetry": "B2g", "relative_intensity": null, "raman_active": true, "kinetic_energy": "S 99%", "motion": "stretches Ta–S symmetrically"}, {"frequency_cm-1": 447, "symmetry": "Ag", "relative_intensity": null, "raman_active": true, "kinetic_energy": "S 100%", "motion": "stretches Ta–S symmetrically"}]}, "structure": {"cell": {"a": 9.559, "b": 10.975, "c": 9.601}, "sites": [["Rb", "4c", 0.1422, 0.25, 0.0853], ["Rb", "8d", 0.0509, 0.5419, 0.29], ["Ta", "4c", 0.2179, 0.25, 0.5159], ["S", "4c", -0.0015, 0.25, 0.4226], ["S", "4c", 0.1999, 0.25, 0.7516], ["S", "8d", 0.1672, 0.5786, 0.9494]], "relaxed_in": "r²SCAN+rVV10", "starting_structure": "a calculated one from the Materials Project"}, "ground_state": {"method": "r²SCAN+rVV10", "program": "dft", "energy_above_hull_meV_per_atom": 0, "magnetic_order": "none"}, "notes_on_the_results": {"notes": ["The Born charges, as means over directions and each element's atoms, are 1.22 for Rb, 2.44 for Ta and −1.53 for S. A line's dipole needn't follow from the mean Born charges, since their principal values run from 0.97 to 1.51 for Rb and from −2.92 to −0.80 for S."]}, "run_times": {"this_property": ["r²SCAN+rVV10 finite-difference Γ-point phonons with their ground state (32 atoms, 3×3×3 k-mesh): 6.2 min on 16 vCPUs (AMD EPYC).", "r²SCAN DFPT permittivity and Born charges with their ground state (32 atoms, 3×3×3 k-mesh, further k-points of its own for the field's response): 38 s on 16 vCPUs (AMD EPYC).", "Together these used 1.8 vCPU-hours."]}}